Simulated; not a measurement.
{"formula": "Pt3GeSi2", "space_group": "P2_1/m", "property": "orbital make-up of the electronic states", "method": {"name": "r²SCAN, with Löwdin's projections of the states", "program": "our DFT code", "known_error": "In our tests on 61 crystals, our DFT code and VASP agreed within 0.05 eV on a centre and 1 point on a share nine times in ten, but another choice of orbitals often changes a share by 10 to 60% of itself, and typically moves a centre by 0.1 eV, or by 0.3 for an early metal's d and 0.7 for a metal's p."}, "notes": ["Our DFT code projects the states on free atoms' orbitals, made orthogonal by Löwdin's method, and our own script averages over energy, so counts and shares are approximate.", "A shell's centre is the mean energy of the middle 80% of its filled states, over all its element's atoms, and its marks are the means around their 10% and 90% points. Its count includes its share of the bonds, so a formally empty shell has one too.", "Energies are from the Fermi level, and states are counted down to −12 eV, or −17 for Ge 4s, Ge 4p and Si 3p. A shell may have gaps between its marks, so its centre is a mean and needn't be a level. Weight in a distant band can pull a mark far out, and the centre too.", "Densities of states are of both spins, and are converged to about 5%, except beside narrow peaks and in dips. Those at the Fermi level are averaged over about 0.1 eV, so beside a steep edge they take in its tail.", "The rest of the states lies in shells that aren't named, such as most elements' outer s, or in no orbital, as between the atoms. Most metals' empty p shells aren't projected on, so their neighbours' counts and shares take in part of that weight.", "These states are calculated without spin–orbit coupling, which would split Pt 5d."], "values": {"filled_shells": {"Pt 5d": {"electrons_per_atom": 9.0, "centre_eV": -4.4, "lower_mark_eV": -6.9, "upper_mark_eV": -2.2}, "Ge 4s": {"electrons_per_atom": 1.5, "centre_eV": -9.15, "lower_mark_eV": -12.0, "upper_mark_eV": -2.3}, "Ge 4p": {"electrons_per_atom": 2.7, "centre_eV": -4.51, "lower_mark_eV": -8.6, "upper_mark_eV": -0.9}, "Si 3p": {"electrons_per_atom": 2.7, "centre_eV": -4.93, "lower_mark_eV": -8.8, "upper_mark_eV": -1.2}}, "states_at_the_fermi_level_per_eV_per_atom": 0.26, "mean_states_per_eV_per_atom_in_ranges_from_the_fermi_level": {"−1.5 to 0 eV": 0.33, "−0.3 to 0 eV": 0.3, "0 to 0.3 eV": 0.27, "0 to 1.5 eV": 0.24}, "shares_at_the_fermi_level_percent": {"Pt 5d": 34, "Si 3p": 25, "Ge 4p": 19, "Ge 4s": 3, "the rest": 19}, "states_at_the_fermi_level_per_eV_per_atom_of_its_element": {"Pt 5d": 0.18, "Ge 4s": 0.047, "Ge 4p": 0.29, "Si 3p": 0.19}}, "structure": {"cell": {"a": 6.007, "b": 3.475, "c": 9.058, "beta": 101.14}, "sites": [["Pt", "2e", 0.0942, 0.25, 0.1507], ["Pt", "2e", 0.309, 0.25, 0.8266], ["Pt", "2e", 0.3182, 0.25, 0.505], ["Ge", "2e", 0.9537, 0.25, 0.6228], ["Si", "2e", 0.4938, 0.25, 0.2861], ["Si", "2e", 0.701, 0.25, 0.9633]], "relaxed_in": "r²SCAN", "starting_structure": "a calculated one from the Alexandria database"}, "ground_state": {"method": "r²SCAN", "program": "our DFT code", "energy_above_hull_meV_per_atom": 84, "magnetic_order": "none"}, "notes_on_the_results": {"notes": ["Within 1.5 eV of the Fermi level the density of states, per eV and atom and averaged over about 0.1 eV, is highest (0.48) at the lower end of that range. Within 1.5 eV of the Fermi level it is lowest (0.17) at +0.80 eV."]}, "run_times": {"this_property": ["Our DFT code, r²SCAN single point with density of states (12 atoms, 240 k-points, 1,672-point k-mesh for the density of states): 29 s on 16 vCPUs (AMD EPYC)."]}}